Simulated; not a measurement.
{"formula": "C11H10F2O2", "space_group": "P-1", "property": "effective masses", "method": {"name": "r²SCAN+rVV10 without spin–orbit coupling or phonons, as the bare bands' conductivity masses, averaged over each edge's carriers at 300 K", "program": "The DFT code and BoltzTraP2 26.3.1", "known_error": "We have no test on crystals of molecules or on bands as narrow as its electrons', whose masses depend strongly on the functional, and whose real carriers often hop as small polarons."}, "notes": ["A carrier's mass is the harmonic mean over directions.", "The distance to the next band is the least at one k-point, among the states within 0.1 eV of the edge.", "A density-of-states mass gives the effective density of states at 300 K, and can lie under the conductivity mass where a band isn't parabolic.", "Values are capped at 50 mₑ. A heavier mass is only rough, and the interpolation's noise can make it far too light.", "Coordinates of k are in the reciprocal axes of the conventional cell.", "The remaining notes are on the crystal's structure and ground state.", "In a crystal of molecules, the gap in r²SCAN+rVV10 was typically 35 to 45% narrower than by G₀W₀ in our tests."], "structure": {"cell": {"a": 4.716, "b": 7.275, "c": 13.895, "alpha": 90.05, "beta": 79.92, "gamma": 80.69}, "sites": [["C", "2i", 0.0505, 0.2364, 0.0847], ["C", "2i", -0.0219, 0.1592, 0.6493], ["C", "2i", 0.1506, 0.2857, 0.1643], ["C", "2i", 0.1411, 0.2642, 0.5676], ["C", "2i", 0.1877, 0.6451, 0.95], ["C", "2i", 0.1883, 0.0414, 0.7023], ["C", "2i", 0.2757, 0.1091, 0.7847], ["C", "2i", 0.3176, 0.8626, 0.6686], ["C", "2i", 0.3778, 0.1744, 0.2066], ["C", "2i", 0.4698, 0.2426, 0.288], ["C", "2i", 0.5152, 0.9956, 0.1707], ["H", "2i", -0.0128, 0.3541, 0.5313], ["H", "2i", 0.0516, 0.4188, 0.2005], ["H", "2i", 0.1551, 0.9271, 0.3816], ["H", "2i", 0.1698, 0.742, 0.2984], ["H", "2i", 0.1358, 0.106, 0.0443], ["H", "2i", 0.1784, 0.2474, 0.814], ["H", "2i", 0.2782, 0.3502, 0.5967], ["H", "2i", 0.2818, 0.1664, 0.513], ["H", "2i", 0.45, 0.9372, 0.108], ["H", "2i", 0.4321, 0.6284, 0.0482], ["O", "2i", 0.265, 0.7159, 0.0271], ["O", "2i", 0.3093, 0.4925, 0.9114], ["F", "2i", 0.2361, 0.7861, 0.5918], ["F", "2i", 0.3551, 0.4134, 0.3257]], "relaxed_in": "r²SCAN+rVV10", "starting_structure": "a measured one from the Crystallography Open Database"}, "values": {"electron_mass_mₑ": 6.7, "electron_masses_by_direction_mₑ": {"at 24° from the normal to the bc plane": 3.6, "at 10° from [110]": 6.2, "at 4° from the normal to the ab plane": "over 50"}, "electron_density_of_states_mass_mₑ": 5.5, "effective_density_of_conduction_states_at_300_K_per_cm3": 3.2e+20, "conduction_bottom_at": "zone-boundary point k = (0, 0.5, −0.5)", "distance_to_the_next_conduction_band_eV": 0.0, "hole_mass_mₑ": 2.6, "hole_masses_by_direction_mₑ": {"along a": 0.9, "at 28° from [01−1]": 32, "at 9° from [1−1−1]": "over 50"}, "hole_density_of_states_mass_mₑ": 5.2, "effective_density_of_valence_states_at_300_K_per_cm3": 3e+20, "valence_top_at": "zone-boundary point k = (0.5, 0.5, 0.5)", "distance_to_the_next_valence_band_eV": 0.07}, "ground_state": {"method": "r²SCAN+rVV10", "program": "dft", "energy_above_hull_meV_per_atom": 220, "magnetic_order": "none"}, "notes_on_the_results": {"notes": ["Electrons, whose edge lies at the zone-boundary point k = (0, 0.5, −0.5): 3.65 mₑ at 24° from the normal to the bc plane, 6.21 at 10° from [110] and 78 at 4° from the normal to the ab plane, with a harmonic mean of 6.69. Their density-of-states mass, with all bands and valleys, is 5.48 mₑ. At the edge's own wavevector, the next band lies 0.39 eV higher. Among the states within 0.1 eV of the edge, that vertical distance falls to zero.", "Holes, whose edge lies at the zone-boundary point k = (0.5, 0.5, 0.5): 0.90 mₑ along a, 31.7 at 28° from [01−1] and 280 at 9° from [1−1−1], with a harmonic mean of 2.61. Their density-of-states mass, with all bands and valleys, is 5.22 mₑ. At the edge's own wavevector, the next band lies 0.12 eV lower. Among the states within 0.1 eV of the edge, that vertical distance falls to about 0.07 eV.", "The remaining notes are on the crystal's structure and ground state.", "Its volume ends 10% smaller and its cell's c ends 8% shorter than in the measured structure from which it began. The calculation leaves out thermal and zero-point expansion."]}, "run_times": {"this_property": ["r²SCAN+rVV10 single point with band energies, 5 runs (50 atoms, 24 k-points): from 16 s (bands at 68 k-points) to 89 s (bands at 320 k-points) on 16 vCPUs (Intel Xeon), summing to 4.7 min.", "BoltzTraP2, band interpolation and Boltzmann transport (50 atoms, 4 bands, 588 irreducible k-points): 6 s on 4 vCPUs (Intel Xeon).", "Together these used 76 vCPU-minutes."]}}